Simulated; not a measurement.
{"fragment": "N2", "formula": "N2", "face": "ScSi(010)", "about": "Part of a network of reactions for the thermal atomic layer deposition of ScSi on itself. The slab was cut from the crystal at rev-vdW-DF2's lattice (a = 3.975, b = 9.870, c = 3.658 Å), and is 7.6 Å thick, with its lowest 50% of atoms held and Sc and Si outermost. In rev-vdW-DF2 it had the lowest surface energy of 26 endings of 9 low-index faces that aren't polar, each in its smallest cell, at chemical potentials midway between those of the film's equilibria with its two neighbouring solids. In rev-vdW-DF2's tests of this slab with Cl, CO and an adatom, a finer k-mesh than the energies' moved an energy of adsorption by up to 0.01 eV (0.6%), a wider cell (where the site was the same) by 0.007 eV (0.3%), and more held layers by 0.02 eV (1.1%), where the percentages are of those energies' mean size. Its low work function can bring the program's warning of density in the vacuum, but 7.5 Å more vacuum moved the energies of HN(CH₃)₂, CH₃ and Br by at most 0.001 eV (0.1% of their binding).", "method": "Plane-wave PAW DFT. rev-vdW-DF2 made the structures and vibrations, from starts that learned potentials proposed, and r²SCAN+rVV10, optB88-vdW and RPBE are single points on those structures. optB88-vdW is close kin to rev-vdW-DF2, so their agreement shows little, and RPBE has no dispersion, so it binds large fragments too weakly. A star marks what is adsorbed. Each fragment is alone in its cell on a clean face, where a film that grows is crowded and rough. Energies are electronic, with no zero-point energy unless they say so. The slab is Sc32Si32, with its lowest 32 atoms held, in a cell of 1.16 nm² by 25 Å, with a dipole correction. Its k-mesh is 2×2 shifted for structures and 3×3 for energies, which are extrapolated from a Gaussian smearing of 0.2 eV. Each energy had a search for lower electronic states. rev-vdW-DF2's also tested for a magnet, and the other methods have spin only where it found one. Free molecules and solids were relaxed in rev-vdW-DF2 too, in cells and meshes of their own, and each method has one cutoff for them and the slab. Atoms count as bonded within 1.22 times the sum of their covalent radii plus 0.1 Å, and hollows of different stacking aren't told apart. Wavenumbers are with the slab held still, so by the reduced mass the stretch of a bond to one of its atoms is too low, by up to about half where that atom is much the lighter.", "search": "The learned potential PET-MAD relaxed 40 starts, which were made by docking it at random sites. It then tried 16 changes to the lowest. Another learned potential relaxed 48 more starts. DFT relaxed 5 of the proposed structures.", "known_errors": ["Against 9 binding energies of H, O and small molecules on Ru, Rh and Ir, derived from measurements, the mean absolute error was 0.33 eV (29% of the mean size) in rev-vdW-DF2, 0.49 (43%) in r²SCAN+rVV10, 0.33 (29%) in optB88-vdW and 0.29 (25%) in RPBE. In rev-vdW-DF2, all of them were too strong. RPBE's error is mostly that of NH₃ and two alkanes, which it binds too weakly or not at all. In rev-vdW-DF2, 7 differences between them of over 0.2 eV (0.61 on average) were 25% off, and 100% had the right sign. So rev-vdW-DF2 missed our pass mark (0.2 eV and 25%, with differences under 50% off and 85% right in sign). Trends between faces are barely tested. No measured case had a halogen, a precursor or a large ligand, or was on Mo or a compound.", "A random 75 early fragments were searched again, about three times as hard and from another seed. In rev-vdW-DF2 that found a state over 0.1 eV lower (3% of a mean formation energy) in 6 of them, by at most 0.8 eV. The larger ones among them had had about 50 to 65 starts on PET-MAD, where later ones have 112."], "adsorption_energy_eV": {"reaction": "N2(g) → N2*", "rev-vdW-DF2": -0.76, "r²SCAN+rVV10": -0.73, "optB88-vdW": -0.82, "RPBE": -0.24, "range": "0.58 eV, 91% of their mean size (0.09 eV without RPBE)", "signs": "agree"}, "formation_energy_eV": {"reaction": "2 NH3(g) → N2* + 3 H2(g)", "rev-vdW-DF2": 0.92, "r²SCAN+rVV10": 1.26, "optB88-vdW": 0.73, "RPBE": 1.37, "range": "0.64 eV, 60% of their mean size (0.53 eV without RPBE)", "signs": "agree"}, "desorption": {"about": "Whole, by detailed balance with an ideal gas, assuming that every collision sticks with no barrier, on 15 sites a nm². It may react sooner. The adsorbate's atoms vibrate harmonically on a rigid slab, with imaginary modes and those under 50 cm⁻¹ raised to that, which understates the entropy of what is loosely bound.", "°C": [200, 300, 400], "rev-vdW-DF2_zero_point_change_on_adsorbing_eV": 0.04, "free_energy_of_adsorption_at_10_Pa_eV": {"rev-vdW-DF2": [0.38, 0.61, 0.84], "r²SCAN+rVV10": [0.41, 0.64, 0.87], "optB88-vdW": [0.32, 0.55, 0.78]}, "log10_rate_constant_per_s": {"rev-vdW-DF2": [8.2, 9.5, 10.4], "r²SCAN+rVV10": [8.6, 9.8, 10.7], "optB88-vdW": [7.6, 9.0, 10.0], "range": [1.0, 0.8, 0.7]}, "unbound_at_this_structure_or_too_weakly_bound_for_a_rate_in": ["RPBE"]}, "in_rev-vdW-DF2": {"bonded": "N to 1 Sc; N to 2 Sc", "bonds_to_the_slab_Å": {"N1–Sc(s)": [2.27], "N2–Sc(s)": [2.19, 2.41]}, "own_bonds_Å": {"N1–N2": 1.18}, "bader_charge_e": -0.86, "bader_charges_e": {"N1": -0.33, "N2": -0.54}, "work_function_eV": {"clean": 2.93, "with_it": 3.38}, "d_band_centre_of_the_bonded_atoms_when_clean_eV": 1.38, "largest_move_of_a_slab_atom_Å": 0.26, "wavenumbers_cm-1": "114 214 249 316 429 1688", "poses_and_their_eV_above_it_on_the_structures_mesh": [["N to 1 Sc; N to 2 Sc", 0.0], ["N to 1 Sc; N to 2 Sc", 0.03], ["N to 2 Sc and 1 Si (×2)", 0.15], ["N to 1 Sc", 0.18], ["N to 2 Sc and 1 Si (×2)", 0.31]], "structure_Å": "N1 0.00 0.00 2.24; N2 0.73 -0.67 1.59; Sc(s) -0.72 0.66 0.19; Sc(s) 1.94 -1.78 0.15"}, "run_times": ["a search for a fragment's poses with the learned potential PET-MAD (66 atoms): 66 s on 16 vCPUs (AMD EPYC).", "relaxations with a learned potential, and not DFT (66 atoms): 8 s on one shared H100.", "rev-vdW-DF2 relaxation of a slab, 6 runs (64 to 66 atoms): 29 to 146 s each on 16 vCPUs (AMD EPYC, Intel Xeon).", "rev-vdW-DF2 single point on a slab, with a search for lower electronic states, 3 runs (64 to 66 atoms): 26 to 242 s each on 16 vCPUs (AMD EPYC, Intel Xeon).", "r²SCAN+rVV10 single point on a slab, with a search for lower electronic states, 2 runs (64 to 66 atoms): 99 to 106 s each on 16 vCPUs (AMD EPYC).", "optB88-vdW single point on a slab, with a search for lower electronic states, 2 runs (64 to 66 atoms): 34 to 70 s each on 16 vCPUs (AMD EPYC, Intel Xeon).", "RPBE single point on a slab, with a search for lower electronic states, 2 runs (64 to 66 atoms): 48 to 63 s each on 16 vCPUs (Intel Xeon).", "rev-vdW-DF2 force constants of an adsorbate by finite differences in the DFT code (66 atoms): 132 s on 16 vCPUs (AMD EPYC)."]}